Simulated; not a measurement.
{"formula": "ZnV2O6", "space_group": "Pbcn", "property": "point defect", "of": {"defect": "F on O's site", "site": ["O", "8d", 0.2467, 0.3644, 0.4046]}, "method": {"name": "r²SCAN supercell at one k-point, searched from several starting structures in PBEsol, relaxed in VASP, given its energies by single points in our DFT code, corrected for its size, and set against HSE06's band edges", "program": "VASP 6.6.1 for the supercells' structures, with our DFT code for their energies, our DFT code for the band edges and the permittivity, and pydefect 0.10.1 for the correction", "known_error": "Twenty donors' levels were 0.15 eV from measured ones on average, but the seven deeper than 0.1 eV were 0.4 off and the worst 1.4; formation energies were 0.5 eV off for Schottky and Frenkel pairs, nearly all in halides, and a like calculation of neutral oxygen vacancies was 0.8 eV off. All those tests but the oxygen vacancies' had VASP's energies for the supercells, and not our DFT code's. The cells weren't relaxed again in our DFT code, which would usually change the energies only slightly. A capture's relaxation and emission peak are more sensitive to that."}, "notes": ["Charges from +1 to −1 were calculated, in a supercell of 144 atoms whose images lie 11.1 Å apart. There, at one mean-value k-point, away from Γ, VASP relaxed twelve defect structures with PBEsol, and then, with r²SCAN, the best at each charge that the defect held. A relaxation stops, often at its first step in the second functional, once it is predicted to gain under 4 meV more in the first or 8 meV in the second, and that gain is counted. One that runs out of steps may have up to 50 meV left. The size correction (after Kumagai and Oba) uses a static permittivity of 22 to 34 by axis. Of three sites it is on the one that is lowest at a charge of +1, by 0.03 and 0.14 eV in PBEsol. Its other charges were started only there, and on another site its levels may differ.", "Only the nearest neighbours are listed, so longer bonds may be left out. In such a compound of V, HSE06's gap may be too wide as well as too narrow, and the levels' depths err with it. The edges' error also passes into the formation energies of charged states, and of those with a shallow or localised carrier.", "The remaining notes are on the crystal's structure and ground state.", "In our tests on thirteen oxides of pentavalent V, the gap in r²SCAN was from 13% narrower than the measured one to 30% wider, and more often wider."], "caution": "Some of these results are doubtful; see the notes after them.", "values": {"host_band_gap_eV": 3.51, "stable_charges": [1, 0], "further_charges_may_be_stable": true, "transition_levels": [{"charges": "+1/0", "above_valence_band_eV": 2.84, "below_conduction_band_eV": 0.67, "kind": "electron localised at the defect"}], "formation_energy_with_fermi_level_at_valence_band_top_eV": {"+1": -2.42, "0": 0.42}, "formation_energy_with_fermi_level_in_mid_gap_eV": -0.67, "growth_for_these_energies": {"favours_the_defect": "most", "chemical_potentials_from_elements_at_0_K_eV": {"F": -2.76, "O": -1.4}, "in_equilibrium_with": ["the phases into which the crystal would decompose, in its place", "solid V₂O₅ from our own calculations", "solid V₆O₁₃ from the Materials Project", "solid VOF₂ from our own calculations"]}, "unpaired_electrons": {"+1": 0, "0": 1}, "capture_of_a_carrier": {"charge_before": 0, "captures": "hole", "zero_phonon_line_eV": 2.84, "relaxation_energy_eV": 0.57, "mean_phonon_energy_meV": 79, "huang_rhys_factor": 7.3, "classical_barrier_to_nonradiative_capture_eV": 2.24, "emission_peak_if_radiative_eV": 2.27, "emission_width_at_300_K_eV": 0.52}}, "structure": {"cell": {"a": 13.515, "b": 5.589, "c": 4.778}, "sites": [["Zn", "4c", 0, 0.188, 0.25], ["V", "8d", 0.1627, 0.3158, 0.7464], ["O", "8d", 0.0837, 0.1247, 0.5988], ["O", "8d", 0.0984, 0.3997, 0.0516], ["O", "8d", 0.2467, 0.3644, 0.4046]], "relaxed_in": "r²SCAN", "starting_structure": "a calculated one from the Materials Cloud three-dimensional crystals database, as copied in the data set Massive Atomic Diversity"}, "ground_state": {"method": "r²SCAN", "program": "our DFT code", "energy_above_hull_meV_per_atom": 11, "magnetic_order": "none"}, "notes_on_the_results": {"notes": ["Aligned by the mean electrostatic potential, HSE06's valence-band top lies 0.64 eV below r²SCAN's, and its conduction-band bottom 0.45 eV above r²SCAN's, whose gap is 2.41 eV with the supercell's settings. Unless it is said below, a deep level stays put while those edges move, so its depth changes by that edge's shift.", "The formation energies and levels are from single points in our DFT code with r²SCAN, at the same k-point, on the structures that VASP relaxed: the perfect cell's and the defect's at a charge of +1, and also as the trapped electron distorts it. The elements' energies are our DFT code's too, as the chemical potentials are. The structures, the spins, the orbitals that decide which states count and the relaxation that follows a capture are VASP's. So are r²SCAN's own gap and band edges above, and the energy by which the perfect crystal traps a carrier, which therefore compares only roughly with the energies here.", "At the level (+1/0) the electron is localised on a single V (one with 6 O neighbours). Its energy is taken from the orbital that it fills, in the distorted cell with that orbital empty, since r²SCAN would spread it out, and moves with the conduction-band bottom from r²SCAN to HSE06. It isn't known whether the defect can turn negative, since no starting structure put a second electron into the first one's distortion.", "At a charge of +1, it has 3 V at 1.98 to 2.32 Å, where O had 3 V at 1.76 to 2.25 Å. At a charge of 0 the defect has the localised electron. 71% of its orbital is on one V. The V's 6 bonds to O, of 1.67 to 2.24 Å, change by between −0.02 and +0.13 Å.", "These energies put the crystal 11 meV per atom above its competing phases of other formulas, which is within the functional's error, so it is taken as level with them, which narrows the chemical potentials' range or fixes them.", "At a charge of 0 the defect can capture a hole from the valence-band top, which frees 2.84 eV. The atoms then move, by 1.4 amu^½ Å in mass-weighted distance, and give 0.57 eV to phonons, so the emission peaks at 2.27 eV. Of that relaxation, 0.19 eV is the correction for the cell's size, mostly for the ions' polarisation beyond it. The motion and its forces are only those within the cell. By the forces that set off that motion, the phonons' mean energy is 79 meV, and so the Huang–Rhys factor is 7.3. That makes the band 0.50 eV wide at half its height in the cold, and 0.52 eV at 300 K. The two states' parabolas cross 2.2 eV up, which is the classical barrier to capture without light. Any error in HSE06's gap passes into these energies. Stiff modes rule the phonons' mean energy, so the Huang–Rhys factor is a lower bound. The hole is taken from its band's edge, though by this method it first traps itself in this crystal, by 0.33 eV, which would lower the zero-phonon line by as much. In our tests in GaN, this method's emission peaks were 0.15 to 0.9 eV too low.", "At a charge of −1 the extra electrons spread widely from each of the search's usual starting structures that settled in PBEsol, whose conduction band lies too low. A DX centre isn't ruled out.", "By this method an electron also traps itself in the perfect crystal, by 0.35 eV, so no more than the rest of its depth binds it to the defect.", "F₂ and O₂ are taken as no richer than at 1000 K and 1 bar, and all else is at 0 K. With the Fermi level less than 2.42 eV above the valence-band top its energy is below zero, so it would form until it had pushed the Fermi level back.", "The remaining notes are on the crystal's structure and ground state.", "Another structure of this formula, one from the Materials Project in space group C2/m, lies 6 meV per atom below the crystal."]}, "run_times": {"this_property": ["Our DFT code, r²SCAN single point, 4 runs: from 17 s (36 atoms, 24 k-points) to 2.2 min (144 atoms, 1 k-point) on 4 vCPUs, summing to 4.1 min.", "Our DFT code, HSE06 single point with band energies (36 atoms, 24 k-points, bands at 6 k-points): 4.4 min on 16 vCPUs (AMD EPYC).", "Our DFT code, r²SCAN single point with band energies (36 atoms, 64 k-points, bands at 4 k-points): 8 s on 16 vCPUs (AMD EPYC).", "Our DFT code, r²SCAN single point with band energies (36 atoms, 64 k-points, bands at 14 k-points): 96 s on 4 vCPUs (Intel Xeon).", "Our DFT code, r²SCAN DFPT Γ-point phonons, permittivity and Born charges with their ground state (36 atoms, 40 k-points, further k-points of its own for the field's response): 1.8 min on 16 vCPUs (AMD EPYC).", "pydefect, finite-size charge corrections, 20 runs: 2 to 8 s each on 4 vCPUs, summing to 64 s.", "Its runs, timed or not, include those on the perfect crystal, and any on an element, but not those behind its hull of competing phases."]}}